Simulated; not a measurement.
{"material": "amorphous SiO₂/largely crystalline HfO₂ with an oxide layer of 75% Mo and 25% Dy", "family": "dipole layers between amorphous silica and largely crystalline hafnia", "design": {"dopant": "Mo", "codopant": "Dy", "share": 25}, "added_cations_1e14_per_cm2": {"Dy": 1.81, "Mo": 5.44}, "method": "Learned potentials made this structure. NEP89 quenched the two films, and PET-MAD relaxed them, and then, with every mass set to 25 u, melted the middle of the stack at 5000 K, held it at 3200 K for 4.5 ps, cooled it to 1400 K in 9 ps and then to 100 K, and relaxed it. r²SCAN in our DFT code at 500 eV (PAW, Γ point, dipole correction) then relaxed it for up to 12 steps, towards 0.12 eV/Å. Atoms tagged 0 stayed where the potentials put them, and those tagged 2 moved as one body. The undoped stacks' and crystalline oxides' values were calculated beforehand in our DFT code, with the same PAW files. A threshold shift is the vacuum step of a blank, which is the same stack with a layer of HfO₂, less this stack's. The learned potential is poor for open 4f shells, so it melted Y in place of Dy, and only the DFT relaxation tells the two apart. There Dy is trivalent, with its 4f electrons held in the core, so their levels are left out of the gap.", "check_against_measurements": "This method missed its check: for six elements, differences between mean shifts were 0.32 V off, where 0.25 was allowed and predicting no change gives 0.44. That supports a large change's direction, and not its size. The other quantities are unchecked. Measured with Dy alone, in other stacks: about −0.25 V from a 1 nm cap, of which an unknown share reached the interface (Van Elshocht et al., Journal of Vacuum Science and Technology B 27, 209, 2009). No measured shift was compared for Mo.", "limits": "There is no silicon channel, gate metal or fixed charge, and the layer was put at the interface by hand. The potentials have no explicit long-range electrostatics. PET-MAD's energies favour large dipoles more than r²SCAN's do, so it probably exaggerates differences between layers. The slab's free faces can set its gap. The melt's height is fixed by an assumed volume for each oxide, which the added thickness mostly repeats.", "note": "This is one small glass. Its step scatters from glass to glass by 0.6 to 1.2 V, depending on the layer, so only the mean of many is a prediction. A state's shares are as our DFT code divides it among the atoms, and another division would give other shares.", "caution": "Some of these results are doubtful; see the notes after them.", "zero_of_the_shifts": "The blank only adds HfO₂ to HfO₂, which should shift nothing, yet its vacuum step lies 0.26 ± 0.05 V from that of the stack with no layer, for an unknown cause. So the zero of these shifts is unsure by about that much, and those from the blank were mostly more negative than the measured ones. This layer's mean shift is negative from the blank and positive from the stack with no layer, so the calculation doesn't show which way it moves a threshold.", "threshold_shift_of_all_cells_V": {"mean": -0.153, "standard_error": 0.077, "cells": 123, "mean_from_the_stack_with_no_layer": 0.105}, "r2SCAN": {"vacuum_step_hafnia_less_silica_eV": -1.976, "slab_gap_eV": 1.765, "highest_filled_state_shares": {"O": 0.95, "Si": 0.03, "Hf": 0.0, "Dy": 0.02, "Mo": 0.01}, "lowest_empty_state_shares": {"O": 0.38, "Si": 0.0, "Hf": 0.03, "Dy": 0.0, "Mo": 0.58}, "threshold_shift_V": 0.368, "largest_force_left_eV_per_angstrom": 0.104, "dopants": {"Dy": {"effective_coordination_number": 5.36, "oxygen_bond_angstrom": 2.247, "share_of_its_oxygens_on_Si": 0.45, "share_of_its_oxygens_on_Hf": 0.45}, "Mo": {"effective_coordination_number": 4.24, "oxygen_bond_angstrom": 1.81, "share_of_its_oxygens_on_Si": 0.12, "share_of_its_oxygens_on_Hf": 0.5}}, "Si_O_Si_bridges": 45, "oxygens_on_one_Si": 6, "O_O_bonds": 0}, "structure_from_the_learned_potentials": {"cell_angstrom": [10.5, 10.5, 30.0], "elements": "O O O Si O Si O Si O O O Si Si O Si O Si O O Si O O O Si Si O O O Si Si O Si O Si O Si O Si O Si O O Si O Si O O O O Si O O O O O O O O O O Si O Si O Si O O O O O Si O Hf Hf O Hf O O O O O O Hf O Hf Hf O Hf O Hf O O O O O Hf Hf Hf O O Hf O Hf O O O O Hf Hf O O O Hf O O O Hf O O Hf O O O Hf O O O O O O Hf O Hf O O O Hf O O Hf O O Hf O O O O Dy Mo Mo O O Dy Mo O O O O O Mo O O O O O O Mo O Mo O O O O", "tags": "11101001101000111110100100000011100101010110010010110101001111001000111022211212212212111122111211121212112121212212112221222121211121221212122111111111111111111111111111111", "positions_angstrom": [[2.606, 5.851, 9.793], [2.341, 2.25, 10.055], [4.496, 0.505, 9.656], [3.048, 6.274, 8.308], [5.62, 5.707, 9.542], [3.704, 4.766, 5.843], [3.866, 1.414, 7.353], [4.853, 10.34, 12.832], [10.222, 6.869, 11.377], [5.513, 8.206, 5.228], [8.966, 6.422, 18.884], [8.765, 9.824, 6.161], [5.03, 0.634, 8.17], [2.208, 0.648, 5.404], [0.362, 6.054, 12.693], [5.7, 9.149, 12.125], [5.618, 7.157, 8.831], [8.23, 8.627, 11.462], [8.122, 1.888, 9.796], [8.962, 6.721, 6.352], [2.894, 7.615, 11.906], [8.94, 5.704, 7.632], [10.147, 10.12, 5.316], [2.868, 6.094, 11.395], [7.987, 1.631, 8.148], [7.657, 6.452, 5.382], [0.04, 3.918, 8.789], [5.44, 9.821, 7.279], [5.764, 9.775, 5.672], [8.961, 4.293, 8.428], [0.709, 6.99, 13.926], [6.692, 8.128, 11.346], [0.228, 1.28, 9.006], [3.611, 1.467, 5.753], [2.461, 5.691, 5.24], [5.691, 5.303, 11.11], [8.666, 0.412, 7.351], [9.875, 3.353, 12.532], [1.766, 6.825, 7.487], [0.738, 10.206, 8.993], [6.324, 6.992, 7.426], [8.202, 4.462, 9.831], [3.094, 0.818, 10.417], [6.371, 1.542, 8.22], [6.106, 6.777, 5.82], [0.062, 9.126, 12.448], [8.414, 3.063, 7.498], [5.112, 5.533, 5.417], [2.059, 10.163, 9.94], [1.471, 6.856, 5.878], [6.324, 8.252, 9.765], [10.231, 9.123, 9.733], [4.819, 0.511, 5.076], [4.242, 5.302, 11.784], [8.879, 8.308, 6.757], [6.201, 3.748, 11.142], [3.632, 4.993, 7.464], [3.628, 3.132, 5.43], [1.687, 5.292, 12.15], [10.343, 2.326, 13.735], [9.807, 8.405, 11.146], [6.548, 6.553, 11.789], [1.202, 9.896, 5.823], [1.726, 8.403, 5.343], [7.67, 3.184, 10.705], [1.096, 9.805, 7.427], [4.09, 7.516, 8.506], [7.354, 10.024, 5.344], [8.366, 2.947, 12.129], [0.267, 3.184, 11.2], [0.729, 2.689, 9.733], [10.402, 6.494, 5.61], [3.981, 9.395, 24.49], [9.238, 9.39, 24.502], [5.128, 0.642, 24.924], [2.904, 9.283, 20.778], [1.466, 7.745, 21.109], [0.201, 2.39, 23.105], [1.886, 0.638, 21.235], [5.453, 5.894, 23.105], [5.124, 4.145, 24.919], [2.086, 9.685, 19.066], [3.977, 5.892, 24.489], [7.984, 2.39, 22.919], [4.163, 9.845, 16.201], [1.319, 0.642, 23.387], [6.786, 4.105, 21.328], [8.327, 9.483, 20.811], [9.508, 0.546, 21.024], [7.867, 5.867, 20.753], [0.204, 9.392, 23.106], [7.979, 5.894, 22.918], [4.783, 9.546, 19.943], [4.541, 3.522, 17.901], [8.889, 8.815, 16.397], [1.313, 7.641, 23.383], [5.524, 3.856, 19.682], [2.739, 2.511, 20.843], [1.478, 4.081, 21.284], [2.687, 0.647, 24.862], [0.502, 0.503, 19.129], [10.381, 7.636, 24.917], [2.634, 5.938, 20.773], [5.123, 7.642, 24.92], [5.004, 0.714, 17.539], [6.813, 7.753, 21.014], [7.942, 0.642, 24.88], [5.23, 7.559, 19.391], [3.978, 2.392, 24.492], [2.841, 3.448, 15.727], [2.726, 5.888, 22.9], [9.338, 7.456, 21.118], [1.315, 4.14, 23.384], [2.732, 9.403, 22.902], [6.166, 9.448, 15.753], [5.459, 9.395, 23.11], [8.357, 2.332, 20.759], [6.947, 2.448, 19.287], [2.684, 4.143, 24.858], [9.235, 2.388, 24.501], [0.198, 5.889, 23.101], [0.912, 5.769, 19.606], [7.938, 7.643, 24.875], [6.569, 4.143, 23.401], [10.38, 4.139, 24.919], [6.921, 0.579, 21.24], [2.731, 2.39, 22.901], [7.612, 0.883, 16.451], [2.684, 7.644, 24.852], [7.556, 10.128, 18.905], [5.812, 0.682, 19.375], [6.24, 5.73, 19.416], [9.233, 5.888, 24.5], [4.013, 7.451, 21.054], [7.937, 4.141, 24.875], [7.987, 9.4, 22.919], [0.236, 3.804, 19.04], [10.385, 0.639, 24.922], [3.906, 4.358, 20.713], [6.573, 0.643, 23.404], [5.957, 0.932, 13.346], [5.458, 2.392, 23.111], [6.568, 7.643, 23.402], [3.389, 6.51, 18.858], [2.696, 6.015, 16.249], [4.309, 8.294, 17.536], [6.792, 7.945, 17.961], [2.023, 8.599, 13.598], [4.042, 2.494, 16.511], [7.115, 1.398, 14.811], [9.654, 2.159, 19.244], [2.471, 8.679, 15.934], [0.818, 2.15, 15.89], [2.581, 7.345, 17.245], [9.849, 4.852, 13.092], [7.822, 2.899, 14.699], [0.88, 7.505, 17.87], [2.895, 1.026, 16.315], [4.056, 9.755, 14.134], [10.328, 7.315, 19.507], [9.936, 9.126, 19.35], [3.622, 0.527, 11.954], [8.498, 0.29, 13.994], [9.157, 4.284, 20.464], [1.113, 0.201, 14.151], [1.718, 2.364, 19.125], [10.115, 0.358, 13.163], [5.39, 2.307, 15.399], [7.449, 9.34, 17.065], [0.22, 3.792, 17.154], [4.552, 1.965, 20.255], [0.234, 0.67, 17.264], [10.032, 0.865, 11.56]]}, "structure_after_r2SCAN": {"cell_angstrom": [10.5, 10.5, 30.0], "elements": "O O O Si O Si O Si O O O Si Si O Si O Si O O Si O O O Si Si O O O Si Si O Si O Si O Si O Si O Si O O Si O Si O O O O Si O O O O O O O O O O Si O Si O Si O O O O O Si O Hf Hf O Hf O O O O O O Hf O Hf Hf O Hf O Hf O O O O O Hf Hf Hf O O Hf O Hf O O O O Hf Hf O O O Hf O O O Hf O O Hf O O O Hf O O O O O O Hf O Hf O O O Hf O O Hf O O Hf O O O O Dy Mo Mo O O Dy Mo O O O O O Mo O O O O O O Mo O Mo O O O O", "tags": "11101001101000111110100100000011100101010110010010110101001111001000111022211212212212111122111211121212112121212212112221222121211121221212122111111111111111111111111111111", "positions_angstrom": [[2.597, 5.823, 9.781], [2.325, 2.23, 10.063], [4.482, 0.492, 9.652], [3.048, 6.274, 8.308], [5.597, 5.688, 9.529], [3.704, 4.766, 5.843], [3.866, 1.414, 7.353], [4.801, 10.252, 12.817], [10.21, 6.836, 11.308], [5.513, 8.206, 5.228], [8.707, 6.238, 18.858], [8.765, 9.824, 6.161], [5.03, 0.634, 8.17], [2.208, 0.648, 5.404], [0.322, 6.019, 12.64], [5.666, 9.062, 12.138], [5.612, 7.14, 8.825], [8.213, 8.584, 11.454], [8.118, 1.876, 9.793], [8.962, 6.721, 6.352], [2.866, 7.576, 11.881], [8.94, 5.704, 7.632], [10.147, 10.12, 5.316], [2.848, 6.053, 11.379], [7.987, 1.631, 8.148], [7.657, 6.452, 5.382], [0.04, 3.918, 8.789], [5.44, 9.821, 7.279], [5.764, 9.775, 5.672], [8.961, 4.293, 8.428], [0.639, 6.957, 13.874], [6.679, 8.077, 11.343], [0.218, 1.275, 8.991], [3.611, 1.467, 5.753], [2.461, 5.691, 5.24], [5.667, 5.268, 11.09], [8.666, 0.412, 7.351], [9.824, 3.319, 12.507], [1.766, 6.825, 7.487], [0.723, 10.201, 8.979], [6.324, 6.992, 7.426], [8.201, 4.45, 9.836], [3.077, 0.794, 10.406], [6.371, 1.542, 8.22], [6.106, 6.777, 5.82], [0.043, 9.102, 12.388], [8.414, 3.063, 7.498], [5.112, 5.533, 5.417], [2.036, 10.145, 9.935], [1.471, 6.856, 5.878], [6.317, 8.225, 9.768], [10.201, 9.117, 9.7], [4.819, 0.511, 5.076], [4.222, 5.27, 11.776], [8.879, 8.308, 6.757], [6.169, 3.714, 11.105], [3.632, 4.993, 7.464], [3.628, 3.132, 5.43], [1.659, 5.255, 12.126], [10.286, 2.277, 13.695], [9.783, 8.374, 11.101], [6.54, 6.501, 11.778], [1.202, 9.896, 5.823], [1.726, 8.403, 5.343], [7.646, 3.168, 10.686], [1.096, 9.805, 7.427], [4.09, 7.516, 8.506], [7.354, 10.024, 5.344], [8.31, 2.921, 12.125], [0.229, 3.146, 11.188], [0.72, 2.678, 9.721], [10.402, 6.494, 5.61], [3.657, 9.193, 24.42], [8.914, 9.188, 24.432], [4.804, 0.44, 24.854], [2.616, 9.099, 20.707], [1.148, 7.55, 21.022], [-0.122, 2.188, 23.035], [1.586, 0.435, 21.169], [5.129, 5.692, 23.034], [4.8, 3.942, 24.849], [1.837, 9.506, 18.987], [3.653, 5.689, 24.419], [7.66, 2.188, 22.849], [4.005, 9.645, 16.166], [0.995, 0.44, 23.317], [6.486, 3.914, 21.262], [8.056, 9.295, 20.76], [9.194, 0.364, 21.02], [7.584, 5.673, 20.681], [-0.12, 9.189, 23.036], [7.655, 5.691, 22.848], [4.496, 9.352, 19.897], [4.283, 3.33, 17.828], [8.686, 8.578, 16.443], [0.99, 7.438, 23.313], [5.234, 3.666, 19.613], [2.448, 2.302, 20.774], [1.171, 3.872, 21.196], [2.364, 0.444, 24.792], [0.235, 0.31, 18.988], [10.057, 7.434, 24.847], [2.349, 5.732, 20.69], [4.799, 7.44, 24.85], [4.849, 0.509, 17.464], [6.514, 7.547, 20.967], [7.618, 0.44, 24.81], [4.947, 7.355, 19.335], [3.654, 2.189, 24.421], [2.734, 3.267, 15.55], [2.403, 5.686, 22.83], [9.052, 7.278, 21.078], [0.991, 3.938, 23.314], [2.408, 9.2, 22.832], [5.984, 9.163, 15.732], [5.135, 9.192, 23.04], [8.065, 2.137, 20.699], [6.658, 2.256, 19.235], [2.36, 3.941, 24.788], [8.912, 2.185, 24.431], [-0.125, 5.687, 23.031], [0.627, 5.572, 19.53], [7.614, 7.44, 24.805], [6.245, 3.94, 23.331], [10.057, 3.936, 24.849], [6.612, 0.38, 21.185], [2.407, 2.187, 22.831], [7.443, 0.651, 16.428], [2.361, 7.442, 24.782], [7.309, 9.965, 18.876], [5.542, 0.481, 19.336], [5.961, 5.53, 19.353], [8.909, 5.686, 24.43], [3.7, 7.252, 20.993], [7.614, 3.939, 24.805], [7.664, 9.197, 22.849], [-0.043, 3.601, 18.995], [10.061, 0.437, 24.852], [3.604, 4.154, 20.639], [6.249, 0.441, 23.334], [5.913, 0.835, 13.332], [5.134, 2.19, 23.041], [6.244, 7.441, 23.332], [3.114, 6.307, 18.782], [2.38, 5.837, 16.189], [4.08, 8.089, 17.492], [6.57, 7.754, 17.996], [1.945, 8.569, 13.536], [3.897, 2.317, 16.399], [7.063, 1.264, 14.801], [9.376, 1.945, 19.185], [2.307, 8.504, 15.852], [0.709, 2.042, 15.814], [2.317, 7.173, 17.178], [9.805, 4.823, 13.043], [7.817, 2.751, 14.746], [0.638, 7.349, 17.838], [2.74, 0.868, 16.283], [3.971, 9.677, 14.104], [10.074, 7.137, 19.49], [9.664, 8.947, 19.285], [3.59, 0.463, 11.94], [8.441, 0.2, 13.964], [8.865, 4.079, 20.416], [1.041, 0.151, 14.121], [1.446, 2.163, 19.057], [10.055, 0.324, 13.113], [5.322, 2.158, 15.382], [7.231, 9.12, 17.063], [0.016, 3.619, 17.112], [4.26, 1.767, 20.182], [0.039, 0.519, 17.136], [9.983, 0.842, 11.512]]}, "notes_on_the_results": {"known_limit": "Where our DFT code holds a lanthanide's 4f shell in the core, it uses pslibrary's PAW files with an added f projector. That projector was set by agreement with VASP, so a repeat in VASP isn't wholly independent. "}, "run_times": ["melt and quench of 2 cells with the learned potential PET-MAD, 64 runs (173 atoms): 3,286 to 8,444 s each on 4 vCPUs (AMD EPYC, Intel Xeon).", "r²SCAN relaxation in our DFT code, 126 runs (173 atoms): 131 to 970 s each on 16 vCPUs (AMD EPYC, Intel Xeon).", "HSE06 single point in our DFT code, 4 runs (173 atoms): 811 to 1,374 s each on 16 vCPUs (AMD EPYC, Intel Xeon)."]}